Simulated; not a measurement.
{"formula": "LiVO2", "space_group": "R-3m", "property": "sound speeds, the Debye temperature, and rough estimates of the thermal conductivity", "method": {"name": "Christoffel's equation for sound, starting from the crystal as relaxed in BEEF-vdW", "program": "VASP 6.6.1", "run_in": "BEEF-vdW", "by_quantity": ["Debye temperature, longitudinal speed of sound, transverse speed of sound: BEEF-vdW, from the elastic constants"], "in_general": "The elastic constants, from strained cells in the ground state's own method, give the speeds and the Debye temperature. Cahill's model gives the conductivity of a glass, and Slack's formula a rough one for the crystal, with no scattering calculated and the anharmonicity guessed from Poisson's ratio. In our test on 51 measured crystals, with r²SCAN's elastic constants, Slack's was typically off by a factor of 2.6, either way. The ground state's own program gives the stresses. Our own scripts fit the elastic constants to them, and apply the published formulas.", "caveats": ["The ground state's runs didn't search the filling of the open d or f shell, so a state of lower energy, perhaps with a gap, may have been missed."]}, "values": {"longitudinal_sound_speed_of_a_polycrystal_in_km/s": 7.39, "shear_sound_speed_of_a_polycrystal_in_km/s": 4.33, "Debye_mean_of_the_sound_speeds_in_km/s": 4.75, "highest_sound_speed_in_any_direction_in_km/s": 8.03, "lowest_sound_speed_in_any_direction_in_km/s": 3.59, "acoustic_impedance_of_a_polycrystal_in_MRayl": 30.8, "Debye_temperature_from_the_elastic_constants_in_K": 681, "least_lattice_thermal_conductivity_at_300_K_by_Cahill's_model_in_W/(m_K)": 1.55, "lattice_thermal_conductivity_at_300_K_by_Slack's_formula_in_W/(m_K)": null}, "structure": {"cell": {"a": 2.893, "c": 14.855}, "sites": [["Li", "3a", 0, 0, 0], ["V", "3b", 0, 0, 0.5], ["O", "6c", 0, 0, 0.2451]], "relaxed_in": "BEEF-vdW", "starting_structure": "a calculated one from the Materials Project"}, "notes_on_the_results": {"notes": ["Sound, from the elastic constants by VASP's BEEF-vdW: in a polycrystal 7.39 km/s lengthwise and 4.33 in shear, from a bulk modulus of 124 GPa, a shear modulus of 77.9 GPa and a density of 4.16 g/cm³. Its acoustic impedance is 30.8 MRayl.", "The three waves' speeds in km/s are 8.01, 4.95 and 3.59 along a; 7.48, 3.65 and 3.65 along c. Over all directions they range from 3.59 to 8.03.", "Debye temperature: 681 K, from a mean speed of 4.75 km/s, which is over the single crystal's directions and weights the slowest waves most.", "Cahill's model gives 1.55 W/(m K) at 300 K for the conductivity that its lattice would have as a glass, which is roughly the least that it could have.", "In BEEF-vdW it is a metal, whose electrons carry and scatter heat, so Slack's estimate is left out."]}, "run_times": {"this_calculation": ["The learned potential PET-OMat, finite-difference Hessian to precondition DFT's relaxation, 9 runs (16 atoms): 13 to 14 s each on 4 vCPUs (AMD EPYC), summing to 2.0 min.", "VASP, BEEF-vdW relaxation in a fixed cell for the elastic constants, 9 runs (16 atoms, 1,320 k-points, spin-polarised): from 24 min (2 steps) to 3.9 h (5 steps) on 32 vCPUs, summing to 15 h.", "Together these used 468 vCPU-hours."]}}